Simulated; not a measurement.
{"series": "Ions by the loss of X from TaF2X, in the gas", "what_changes": "the ligand X", "about": "These values are gathered from the members' own records, and the series may have further members that aren't given here. A pair of members is compared in the methods that have both. The methods disagree on it if two put it in opposite orders, each by more than any stated margin, and it's otherwise too close to tell if one is within that margin. Signs are counted likewise. A percentage is null where the mean size is within the margin. Agreement between methods doesn't show that they're right.", "quantities": [{"quantity": "the threshold at 0 K of dissociative attachment, with the electron on what is lost, in eV", "methods_and_checks": ["A threshold is the least energy that an electron has to bring for the parts at rest, with no barrier or resonance calculated, and a negative one means that the step gives out energy. Single points in PySCF, in a triple-zeta basis with diffuse functions (quadruple zeta for CCSD(T)), on ωB97X-D3(BJ) structures, with a shared spin–orbit shift and, unless the value is vertical, zero-point energy. A member may never have been made. Each ion has the lowest form that any start reached. Other isomers weren't searched for, and may lie lower. Thresholds of attachment aren't checked against measurements."], "members": [{"member": "e⁻ + TaHF2 → TaF2 + H⁻ (X = H)", "note": "The methods disagree on the spin of TaF2: the doublet is lower in ωB97M-V, by up to 0.05 eV. The relaxed TaF2 is taken as the quartet in every method. The singlet of TaHF2 lies too close to its triplet to be sure of its spin.", "ωB97M-V": 2.48, "PBE0-D3(BJ)": 2.48, "r²SCAN-D4": 2.45, "B2GP-PLYP-D3(BJ)": 2.6, "CCSD(T)": 2.41}, {"member": "e⁻ + TaF3 → TaF2 + F⁻ (X = F)", "note": "The methods disagree on the spin of TaF2: the doublet is lower in ωB97M-V, by up to 0.05 eV. The relaxed TaF2 is taken as the quartet in every method.", "ωB97M-V": 3.37, "PBE0-D3(BJ)": 3.1, "r²SCAN-D4": 3.19, "B2GP-PLYP-D3(BJ)": 3.25, "CCSD(T)": 3.25}, {"member": "e⁻ + TaF2(NH2) → TaF2 + NH2⁻ (X = NH2, amido)", "note": "The methods disagree on the spin of TaF2: the doublet is lower in ωB97M-V, by up to 0.05 eV. The relaxed TaF2 is taken as the quartet in every method.", "ωB97M-V": 3.97, "PBE0-D3(BJ)": 3.78, "r²SCAN-D4": 3.75, "B2GP-PLYP-D3(BJ)": 3.92, "CCSD(T)": 3.8}, {"member": "e⁻ + TaF2(OH) → TaF2 + OH⁻ (X = OH, hydroxo)", "note": "The methods disagree on the spin of TaF2: the doublet is lower in ωB97M-V, by up to 0.05 eV. The relaxed TaF2 is taken as the quartet in every method.", "ωB97M-V": 3.99, "PBE0-D3(BJ)": 3.74, "r²SCAN-D4": 3.75, "B2GP-PLYP-D3(BJ)": 3.9, "CCSD(T)": 3.82}], "agreement": {"margin": 0.05, "all methods": {"on_each_member's_sign": {"agree": 4, "disagree": 0}, "on_each_pair's_order": {"agree": 5, "disagree": 0, "too_close_to_tell": 1}}, "PBE0-D3(BJ) against ωB97M-V": {"on_each_member's_sign": {"agree": 4, "disagree": 0}, "on_each_pair's_order": {"agree": 5, "disagree": 0, "too_close_to_tell": 1}, "mean_difference": -0.178, "mean_absolute_difference_as_percent_of_the_mean_size": 5.1, "mean_absolute_difference_in_changes_between_members_as_percent_of_their_mean_size": 17.0}, "r²SCAN-D4 against ωB97M-V": {"on_each_member's_sign": {"agree": 4, "disagree": 0}, "on_each_pair's_order": {"agree": 5, "disagree": 0, "too_close_to_tell": 1}, "mean_difference": -0.168, "mean_absolute_difference_as_percent_of_the_mean_size": 4.9, "mean_absolute_difference_in_changes_between_members_as_percent_of_their_mean_size": 13.1}, "B2GP-PLYP-D3(BJ) against ωB97M-V": {"on_each_member's_sign": {"agree": 4, "disagree": 0}, "on_each_pair's_order": {"agree": 5, "disagree": 0, "too_close_to_tell": 1}, "mean_difference": -0.035, "mean_absolute_difference_as_percent_of_the_mean_size": 2.8, "mean_absolute_difference_in_changes_between_members_as_percent_of_their_mean_size": 14.8}, "CCSD(T) against ωB97M-V": {"on_each_member's_sign": {"agree": 4, "disagree": 0}, "on_each_pair's_order": {"agree": 5, "disagree": 0, "too_close_to_tell": 1}, "mean_difference": -0.133, "mean_absolute_difference_as_percent_of_the_mean_size": 3.8, "mean_absolute_difference_in_changes_between_members_as_percent_of_their_mean_size": 6.8}}}, {"quantity": "the threshold at 0 K of dissociative ionisation, in eV", "methods_and_checks": ["A threshold is the least energy that an electron has to bring for the parts at rest, with no barrier or resonance calculated, and a negative one means that the step gives out energy. Single points in PySCF, in a triple-zeta basis with diffuse functions (quadruple zeta for CCSD(T)), on ωB97X-D3(BJ) structures, with a shared spin–orbit shift and, unless the value is vertical, zero-point energy. A member may never have been made. Each ion has the lowest form that any start reached. Other isomers weren't searched for, and may lie lower. The check that follows covers only the members that are marked as within it. On 16 measured thresholds of dissociative ionisation (of halomethanes, three hydrides and three carbonyls), ωB97M-V is off by a mean of 0.25 eV (2.1%), which passes the limit of 3% that was set beforehand, as do its trends."], "members": [{"member": "e⁻ + TaHF2 → TaF2⁺ + H + 2 e⁻ (X = H)", "note": "The singlet of TaHF2 lies too close to its triplet to be sure of its spin.", "ωB97M-V": 11.23, "PBE0-D3(BJ)": 11.16, "r²SCAN-D4": 11.16, "B2GP-PLYP-D3(BJ)": 11.14, "CCSD(T)": 11.24}, {"member": "e⁻ + TaF3 → TaF2⁺ + F + 2 e⁻ (X = F)", "ωB97M-V": 14.69, "PBE0-D3(BJ)": 14.42, "r²SCAN-D4": 14.5, "B2GP-PLYP-D3(BJ)": 14.64, "CCSD(T)": 14.71}, {"member": "e⁻ + TaF2(NH2) → TaF2⁺ + NH2 + 2 e⁻ (X = NH2, amido)", "ωB97M-V": 12.63, "PBE0-D3(BJ)": 12.42, "r²SCAN-D4": 12.31, "B2GP-PLYP-D3(BJ)": 12.6, "CCSD(T)": 12.63}, {"member": "e⁻ + TaF2(OH) → TaF2⁺ + OH + 2 e⁻ (X = OH, hydroxo)", "ωB97M-V": 13.68, "PBE0-D3(BJ)": 13.42, "r²SCAN-D4": 13.39, "B2GP-PLYP-D3(BJ)": 13.67, "CCSD(T)": 13.71}], "agreement": {"margin": 0.05, "all methods": {"on_each_member's_sign": {"agree": 4, "disagree": 0}, "on_each_pair's_order": {"agree": 6, "disagree": 0}}, "PBE0-D3(BJ) against ωB97M-V": {"on_each_member's_sign": {"agree": 4, "disagree": 0}, "on_each_pair's_order": {"agree": 6, "disagree": 0}, "mean_difference": -0.203, "mean_absolute_difference_as_percent_of_the_mean_size": 1.6, "mean_absolute_difference_in_changes_between_members_as_percent_of_their_mean_size": 5.7}, "r²SCAN-D4 against ωB97M-V": {"on_each_member's_sign": {"agree": 4, "disagree": 0}, "on_each_pair's_order": {"agree": 6, "disagree": 0}, "mean_difference": -0.217, "mean_absolute_difference_as_percent_of_the_mean_size": 1.7, "mean_absolute_difference_in_changes_between_members_as_percent_of_their_mean_size": 7.4}, "B2GP-PLYP-D3(BJ) against ωB97M-V": {"on_each_member's_sign": {"agree": 4, "disagree": 0}, "on_each_pair's_order": {"agree": 6, "disagree": 0}, "mean_difference": -0.045, "mean_absolute_difference_as_percent_of_the_mean_size": 0.3, "mean_absolute_difference_in_changes_between_members_as_percent_of_their_mean_size": 2.3}, "CCSD(T) against ωB97M-V": {"on_each_member's_sign": {"agree": 4, "disagree": 0}, "on_each_pair's_order": {"agree": 6, "disagree": 0}, "mean_difference": 0.015, "mean_absolute_difference_as_percent_of_the_mean_size": 0.1, "mean_absolute_difference_in_changes_between_members_as_percent_of_their_mean_size": 0.9}}}, {"quantity": "the threshold at 0 K of dissociative attachment, with the electron on what remains, in eV", "methods_and_checks": ["A threshold is the least energy that an electron has to bring for the parts at rest, with no barrier or resonance calculated, and a negative one means that the step gives out energy. Single points in PySCF, in a triple-zeta basis with diffuse functions (quadruple zeta for CCSD(T)), on ωB97X-D3(BJ) structures, with a shared spin–orbit shift and, unless the value is vertical, zero-point energy. A member may never have been made. Each ion has the lowest form that any start reached. Other isomers weren't searched for, and may lie lower. Thresholds of attachment aren't checked against measurements."], "members": [{"member": "e⁻ + TaHF2 → TaF2⁻ + H (X = H)", "note": "The methods disagree on the spin of TaF2⁻: the singlet is lower in r²SCAN-D4, by up to 0.10 eV. The relaxed TaF2⁻ is taken as the triplet in every method. The singlet of TaHF2 lies too close to its triplet to be sure of its spin.", "ωB97M-V": 1.72, "PBE0-D3(BJ)": 1.85, "r²SCAN-D4": 2.06, "B2GP-PLYP-D3(BJ)": 1.72, "CCSD(T)": 1.67}, {"member": "e⁻ + TaF3 → TaF2⁻ + F (X = F)", "note": "The methods disagree on the spin of TaF2⁻: the singlet is lower in r²SCAN-D4, by up to 0.10 eV. The relaxed TaF2⁻ is taken as the triplet in every method.", "ωB97M-V": 5.19, "PBE0-D3(BJ)": 5.11, "r²SCAN-D4": 5.4, "B2GP-PLYP-D3(BJ)": 5.22, "CCSD(T)": 5.14}, {"member": "e⁻ + TaF2(NH2) → TaF2⁻ + NH2 (X = NH2, amido)", "note": "The methods disagree on the spin of TaF2⁻: the singlet is lower in r²SCAN-D4, by up to 0.10 eV. The relaxed TaF2⁻ is taken as the triplet in every method.", "ωB97M-V": 3.12, "PBE0-D3(BJ)": 3.11, "r²SCAN-D4": 3.21, "B2GP-PLYP-D3(BJ)": 3.18, "CCSD(T)": 3.07}, {"member": "e⁻ + TaF2(OH) → TaF2⁻ + OH (X = OH, hydroxo)", "note": "The methods disagree on the spin of TaF2⁻: the singlet is lower in r²SCAN-D4, by up to 0.10 eV. The relaxed TaF2⁻ is taken as the triplet in every method.", "ωB97M-V": 4.17, "PBE0-D3(BJ)": 4.11, "r²SCAN-D4": 4.29, "B2GP-PLYP-D3(BJ)": 4.25, "CCSD(T)": 4.14}], "agreement": {"margin": 0.05, "all methods": {"on_each_member's_sign": {"agree": 4, "disagree": 0}, "on_each_pair's_order": {"agree": 6, "disagree": 0}}, "PBE0-D3(BJ) against ωB97M-V": {"on_each_member's_sign": {"agree": 4, "disagree": 0}, "on_each_pair's_order": {"agree": 6, "disagree": 0}, "mean_difference": -0.005, "mean_absolute_difference_as_percent_of_the_mean_size": 2.0, "mean_absolute_difference_in_changes_between_members_as_percent_of_their_mean_size": 5.9}, "r²SCAN-D4 against ωB97M-V": {"on_each_member's_sign": {"agree": 4, "disagree": 0}, "on_each_pair's_order": {"agree": 6, "disagree": 0}, "mean_difference": 0.19, "mean_absolute_difference_as_percent_of_the_mean_size": 5.4, "mean_absolute_difference_in_changes_between_members_as_percent_of_their_mean_size": 7.3}, "B2GP-PLYP-D3(BJ) against ωB97M-V": {"on_each_member's_sign": {"agree": 4, "disagree": 0}, "on_each_pair's_order": {"agree": 6, "disagree": 0}, "mean_difference": 0.0425, "mean_absolute_difference_as_percent_of_the_mean_size": 1.2, "mean_absolute_difference_in_changes_between_members_as_percent_of_their_mean_size": 2.4}, "CCSD(T) against ωB97M-V": {"on_each_member's_sign": {"agree": 4, "disagree": 0}, "on_each_pair's_order": {"agree": 6, "disagree": 0}, "mean_difference": -0.045, "mean_absolute_difference_as_percent_of_the_mean_size": 1.3, "mean_absolute_difference_in_changes_between_members_as_percent_of_their_mean_size": 0.5}}}]}